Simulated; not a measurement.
{"subject": "A step of wet etching: the Si–O bond of Si(OSiH₃)₂(CH₃)–OSiH₃, attacked in water by HF with H₃O⁺, with 3 further water molecules", "context": "The cluster is a free molecule that stands for one site of a low-k organosilicate, with no lattice to hold it. The etchant is met in acidified HF. Clusters and etchants are crossed systematically, so this needn't be a workable etch, and one step's rate isn't a film's etch rate.", "cluster_smiles": "C[Si:1](O[SiH3])(O[SiH3])[O:2][SiH3]", "etchant_smiles": "[FH:3].[OH3+]", "numbered_atoms": "1 is the centre, 2 leaves it, and 3 or an atom like it attacks. Protons on N, O, S and halogens are free to move, so the names are of the starting forms.", "total_charge": 1, "method": {"search": "A learned potential (OrbMol-v2), with a correction for the solvent that we fitted to DFT, searched at random for the complexes, intermediates and saddles, with protons passing directly or by way of the other molecules. It kept only paths on which the named etchant breaks the named bond, though a water may bind the centre too, and which leave the cluster's other bonds whole. So an attack by another of the molecules, on another bond or on a capping group may be faster. Most of that search ran on a quicker network that we taught to copy the potential, which then refined the lowest. All structures are closed shells, so no path by way of radicals, or of the solid's own electrons and holes, was searched.", "structures_and_vibrations": "B3LYP-D4 in PySCF, in a C-PCM continuum of water with SMD's radii (but at least 2 Å for metals), then converged the lowest candidates, followed each saddle downhill to both its ends by relaxations in short steps, and gave the vibrations, by differences of its forces. Its basis is def2-SVP on H to F, and def2-TZVP on heavier atoms without the main groups' f functions, with diffuse functions on N, chalcogens and halogens. Every structure, vibration and energy here is from DFT or beyond. ", "energies": "Final energies are single points by PySCF, in the def2-TZVPD basis with density fitting, in SMD's continuum of water at 25 °C, with SMD18's radii for Br and I and at least 2 Å for each metal. Elements past Kr have def2's scalar-relativistic core potentials, and there is no other relativity, no spin–orbit coupling and no counterpoise correction. The second continuum is C-PCM, with 1.2 times the van der Waals radii (1.32 Å for H, and at least 2.4 Å for metals) and no surface tensions. The values in a vacuum are on the same structures. There most ions with two or more negative charges don't bind their last electrons, which only the basis holds in. CCSD(T) is a composite estimate of its basis limit in a vacuum, with ωB97M-V's solvation energy added: Hartree–Fock in quadruple zeta, MP2's correlation extrapolated from triple and quadruple zeta (both by PySCF), and Psi4's DLPNO-CCSD(T) less its local MP2 in triple zeta, with its normal cut-offs, but for a tight one on pairs and looser ones on triples. The bases are jun-cc-pV(n+d)Z for H, B to F and Al to Cl, cc-pwCVnZ for the d block, and aug-cc-pwCVnZ less its highest diffuse shell for the heavier p block, with core potentials from Cu on. The d block's outer cores and the heavier p block's d shells are correlated, and other cores are frozen. On 14 small reactions of ours, the local approximation was 0.014 eV (0.6% of their mean size) from canonical CCSD(T) on average, and at most 0.04 eV (3%), and bound every complex a little too weakly.", "charges_and_bond_orders": "Charges, Wiberg's bond orders (both in intrinsic atomic orbitals) and frontier levels are ωB97M-V's in SMD. Atoms are numbered by their lines in that point's own structure, and angles are in degrees.", "free_energies": "A free energy adds to each method's energy the zero-point and thermal terms of a rigid rotor and harmonic oscillator, with Grimme's free-rotor entropy for soft modes, at 1 mol/L. Each state is the lowest arrangement that was found for it, with no symmetry number or entropy of conformers, so values are for one bond. Changes of conformer and of hydrogen bonds, the moves of protons away from an intermediate's centre or within the reactants' and products' complexes, and a metal's uptake of water are all taken to be fast.", "barriers_and_rates": "The barrier is the largest rise in free energy along the path, from the separate reactants, their complex, or any intermediate that is reached before that rise's top. B3LYP-D4, with estimated thermal terms, judges which minima off the path are so reached. But where such a minimum seemed deep enough to raise the barrier, and its way in lay within about 30 kJ/mol of that top, ωB97M-V at 25 °C settles it for all methods. Every method's barrier is along the path that is lowest by ωB97M-V, which needn't be its own lowest. Rates are Eyring's, with no tunnelling or recrossing. The continuum is that of pure water at 25 °C at every temperature, which is a rough stand-in for a hot or concentrated bath, and its own entropy is counted in the energy. Bringing molecules together costs a gas's entropy here, so a barrier from the separate reactants probably grows too fast with temperature, by roughly 15 kJ/mol in 100 K, and these rates give no reliable activation energy."}, "known_errors": "These calculations missed their check against measurements, in every method. On 31 measured rates of molecules in water, ωB97M-V's barriers are 13 kJ/mol (17%) off on average, which is over a hundredfold in rate. It orders 49 of 53 clearly different pairs of molecules' rates rightly, but its differences are about as far off as the measured ones are large. Against 19 etch rates of Si, Ge and their compounds, each taken as one site's barrier, it's 27 kJ/mol (30%) off, and orders only 16 of 21 clear pairs rightly, so it doesn't predict selectivities. Its 22 activation energies are 30 kJ/mol (51%) too low on average. No molecule tested an oxidation, fluoride's attack on Si, or any bond of Si or Ge but Si–O, and nothing tested HfO₂, ZrO₂, a low-k film or any III–V compound but AlN. For Si–O bonds, ωB97M-V's barriers are 13 kJ/mol (19%) too high on average for four methylsiloxanes with H₃O⁺ and OH⁻, but 30 (30%) too low against six etch rates of silica. In our own tests, three new searches in place of the one, with an earlier and less thorough way of following them up, moved 102 barriers by 4 kJ/mol (6%) on average, 13 of them by over 10, and by at most 26. Converging and vibrating the structures again in a triple-zeta basis on every atom moved 21 smaller cases' barriers by 1.2 kJ/mol (1.4%) on average, and by at most 4. The forces leave out the grid's response. Adding it, on a finer grid, moved 34 structures' free energies by 0.3 kJ/mol on average (0.4% of a typical barrier), and by at most 3.", "separate_reactants": {"about": "The zero of every level is the cluster alone at 1 mol/L, and the etchant together with its waters at 1 mol/L, each in the continuum. That leaves out the coming together of HF and H₃O⁺ from a dilute bath, whose free energy is +21 kJ/mol by ωB97M-V at 1 mol/L, from three waters round each.", "cluster": {"centre": "Si2", "centre's_charge": 1.84, "centre's_neighbours": [{"atoms": "Si2–O7", "group": "O(Si), which leaves", "length_ang": 1.637, "bond_order": 0.72, "charge": -1.01, "hydrogen_bonds_accepted": 0}, {"atoms": "Si2–C1", "group": "CH₃", "length_ang": 1.834, "bond_order": 0.82, "charge": -0.93, "angle_from_the_leaving_atom": 111}, {"atoms": "Si2–O3", "group": "O(Si)", "length_ang": 1.637, "bond_order": 0.72, "charge": -1.01, "hydrogen_bonds_accepted": 0, "angle_from_the_leaving_atom": 108}, {"atoms": "Si2–O5", "group": "O(Si)", "length_ang": 1.637, "bond_order": 0.72, "charge": -1.01, "hydrogen_bonds_accepted": 0, "angle_from_the_leaving_atom": 108}], "highest_filled_eV": -10.901, "lowest_empty_eV": 0.839}, "etchant_with_its_waters": {"molecules": "HF + H₃O⁺ + 3 H₂O", "highest_filled_eV": -12.274, "imaginary_modes_counted_as_real_per_cm": ["30i"]}}, "mechanism": "associative: the centre takes a new group, and the bond breaks afterwards", "lowest_path_found": [{"point": "the reactants' complex", "molecules": "Si₄CH₁₂O₃ + HF + H₃O⁺ + 3 H₂O", "free_energy_at_25_C_kJ_per_mol": {"ωB97M-V": 32.6, "PBE0-D3(BJ)": 27.7, "r²SCAN-D4": 31.1, "LC-ωPBE-D3(BJ)": 31.3, "CCSD(T)": 34.7, "ωB97M-V in C-PCM": 34.1}, "energy_without_thermal_terms_by_ωB97M-V_kJ_per_mol": -31.6, "centre": "Si2", "centre's_charge": 1.83, "centre's_neighbours": [{"atoms": "Si2–O7", "group": "O(Si), which leaves", "length_ang": 1.66, "bond_order": 0.68, "charge": -0.99, "hydrogen_bonds_accepted": 1}, {"atoms": "Si2–C1", "group": "CH₃", "length_ang": 1.83, "bond_order": 0.83, "charge": -0.93, "angle_from_the_leaving_atom": 111}, {"atoms": "Si2–O3", "group": "O(Si)", "length_ang": 1.623, "bond_order": 0.75, "charge": -1.0, "hydrogen_bonds_accepted": 0, "angle_from_the_leaving_atom": 105}, {"atoms": "Si2–O5", "group": "O(Si)", "length_ang": 1.646, "bond_order": 0.71, "charge": -1.0, "hydrogen_bonds_accepted": 1, "angle_from_the_leaving_atom": 107}]}, {"point": "saddle 1", "what": "Between the two ends of its descents, Si2–F9 forms, H26 moves from F9 to O11 and H33 moves from O12 to O13.", "unstable_mode_per_cm": "158i", "that_mode_mostly_changes": ["Si2–F9", "F9–H26"], "free_energy_at_25_C_kJ_per_mol": {"ωB97M-V": 85.3, "PBE0-D3(BJ)": 90.3, "r²SCAN-D4": 83.5, "LC-ωPBE-D3(BJ)": 89.2, "CCSD(T)": 95.8, "ωB97M-V in C-PCM": 100.0}, "energy_without_thermal_terms_by_ωB97M-V_kJ_per_mol": 4.9, "centre": "Si2", "centre's_charge": 1.78, "centre's_neighbours": [{"atoms": "Si2–O7", "group": "O(Si), which leaves", "length_ang": 1.756, "bond_order": 0.54, "charge": -0.98, "hydrogen_bonds_accepted": 1}, {"atoms": "Si2–C1", "group": "CH₃", "length_ang": 1.854, "bond_order": 0.82, "charge": -0.9, "angle_from_the_leaving_atom": 99}, {"atoms": "Si2–O3", "group": "O(Si)", "length_ang": 1.645, "bond_order": 0.72, "charge": -0.99, "hydrogen_bonds_accepted": 0, "angle_from_the_leaving_atom": 93}, {"atoms": "Si2–O5", "group": "O(Si)", "length_ang": 1.672, "bond_order": 0.68, "charge": -0.99, "hydrogen_bonds_accepted": 1, "angle_from_the_leaving_atom": 95}, {"atoms": "Si2–F9", "group": "F", "length_ang": 2.057, "bond_order": 0.26, "charge": -0.58, "hydrogen_bonds_accepted": 1, "angle_from_the_leaving_atom": 176}], "other_changing_bonds": [{"atoms": "F9–H26", "length_ang": 1.288, "bond_order": 0.28}, {"atoms": "O11–H26", "length_ang": 1.095, "bond_order": 0.54}, {"atoms": "O12–H33", "length_ang": 1.41, "bond_order": 0.26}, {"atoms": "O13–H33", "length_ang": 1.073, "bond_order": 0.57}]}, {"point": "intermediate 1", "what": "an adduct", "molecules": "Si₄CH₁₂O₃F⁻ + 2 H₃O⁺ + 2 H₂O", "free_energy_at_25_C_kJ_per_mol": {"ωB97M-V": 83.6, "PBE0-D3(BJ)": 88.7, "r²SCAN-D4": 82.0, "LC-ωPBE-D3(BJ)": 87.4, "CCSD(T)": 93.1, "ωB97M-V in C-PCM": 99.6}, "energy_without_thermal_terms_by_ωB97M-V_kJ_per_mol": 0.4, "centre": "Si2", "centre's_charge": 1.78, "centre's_neighbours": [{"atoms": "Si2–O7", "group": "O(Si), which leaves", "length_ang": 1.802, "bond_order": 0.49, "charge": -0.97, "hydrogen_bonds_accepted": 1}, {"atoms": "Si2–C1", "group": "CH₃", "length_ang": 1.861, "bond_order": 0.81, "charge": -0.9, "angle_from_the_leaving_atom": 96}, {"atoms": "Si2–O3", "group": "O(Si)", "length_ang": 1.657, "bond_order": 0.7, "charge": -0.99, "hydrogen_bonds_accepted": 0, "angle_from_the_leaving_atom": 90}, {"atoms": "Si2–O5", "group": "O(Si)", "length_ang": 1.684, "bond_order": 0.66, "charge": -0.99, "hydrogen_bonds_accepted": 1, "angle_from_the_leaving_atom": 92}, {"atoms": "Si2–F9", "group": "F", "length_ang": 1.875, "bond_order": 0.36, "charge": -0.59, "hydrogen_bonds_accepted": 1, "angle_from_the_leaving_atom": 176}]}, {"point": "saddle 2", "what": "Between the two ends of its descents, H34 moves from O13 to O7.", "unstable_mode_per_cm": "459i", "that_mode_mostly_changes": ["O7–H34", "O13–H34"], "free_energy_at_25_C_kJ_per_mol": {"ωB97M-V": 77.1, "PBE0-D3(BJ)": 81.8, "r²SCAN-D4": 75.3, "LC-ωPBE-D3(BJ)": 80.2, "CCSD(T)": 86.1, "ωB97M-V in C-PCM": 90.1}, "energy_without_thermal_terms_by_ωB97M-V_kJ_per_mol": 1.1, "note": "By ωB97M-V, with the thermal terms, it lies under a neighbouring minimum, and so is no barrier from that side.", "centre": "Si2", "centre's_charge": 1.79, "centre's_neighbours": [{"atoms": "Si2–O7", "group": "O(Si), which leaves", "length_ang": 1.853, "bond_order": 0.44, "charge": -0.92, "hydrogen_bonds_accepted": 1}, {"atoms": "Si2–C1", "group": "CH₃", "length_ang": 1.86, "bond_order": 0.81, "charge": -0.9, "angle_from_the_leaving_atom": 94}, {"atoms": "Si2–O3", "group": "O(Si)", "length_ang": 1.655, "bond_order": 0.7, "charge": -0.99, "hydrogen_bonds_accepted": 0, "angle_from_the_leaving_atom": 88}, {"atoms": "Si2–O5", "group": "O(Si)", "length_ang": 1.68, "bond_order": 0.67, "charge": -0.99, "hydrogen_bonds_accepted": 1, "angle_from_the_leaving_atom": 90}, {"atoms": "Si2–F9", "group": "F", "length_ang": 1.823, "bond_order": 0.4, "charge": -0.59, "hydrogen_bonds_accepted": 1, "angle_from_the_leaving_atom": 176}], "other_changing_bonds": [{"atoms": "O7–H34", "length_ang": 1.253, "bond_order": 0.37}, {"atoms": "O13–H34", "length_ang": 1.167, "bond_order": 0.46}]}, {"point": "intermediate 2", "what": "an adduct", "molecules": "Si₄CH₁₃O₃F + H₃O⁺ + 3 H₂O", "free_energy_at_25_C_kJ_per_mol": {"ωB97M-V": 56.3, "PBE0-D3(BJ)": 64.7, "r²SCAN-D4": 61.3, "LC-ωPBE-D3(BJ)": 62.4, "CCSD(T)": 62.3, "ωB97M-V in C-PCM": 65.1}, "energy_without_thermal_terms_by_ωB97M-V_kJ_per_mol": -20.6, "note": "It's the same molecule as intermediate 3, but for its conformer and any protons away from the centre, with a like group named as the one that leaves. So no saddle need be crossed between them.", "centre": "Si2", "centre's_charge": 1.8, "centre's_neighbours": [{"atoms": "Si2–O7", "group": "OH(Si), which leaves", "length_ang": 2.025, "bond_order": 0.31, "charge": -0.84, "hydrogen_bonds_accepted": 0}, {"atoms": "Si2–C1", "group": "CH₃", "length_ang": 1.851, "bond_order": 0.82, "charge": -0.91, "angle_from_the_leaving_atom": 88}, {"atoms": "Si2–O3", "group": "O(Si)", "length_ang": 1.648, "bond_order": 0.71, "charge": -0.99, "hydrogen_bonds_accepted": 0, "angle_from_the_leaving_atom": 82}, {"atoms": "Si2–O5", "group": "O(Si)", "length_ang": 1.668, "bond_order": 0.68, "charge": -0.99, "hydrogen_bonds_accepted": 1, "angle_from_the_leaving_atom": 87}, {"atoms": "Si2–F9", "group": "F", "length_ang": 1.731, "bond_order": 0.48, "charge": -0.59, "hydrogen_bonds_accepted": 1, "angle_from_the_leaving_atom": 175}]}, {"point": "saddle 3", "what": "Between the two ends of its descents, Si2–O7 breaks.", "unstable_mode_per_cm": "67i", "that_mode_mostly_changes": ["Si2–O7"], "free_energy_at_25_C_kJ_per_mol": {"ωB97M-V": 56.2, "PBE0-D3(BJ)": 65.2, "r²SCAN-D4": 62.5, "LC-ωPBE-D3(BJ)": 63.5, "CCSD(T)": 62.1, "ωB97M-V in C-PCM": 64.5}, "energy_without_thermal_terms_by_ωB97M-V_kJ_per_mol": -19.3, "note": "By ωB97M-V, with the thermal terms, it lies under a neighbouring minimum, and so is no barrier from that side.", "centre": "Si2", "centre's_charge": 1.81, "centre's_neighbours": [{"atoms": "Si2–O7", "group": "OH(Si), which leaves", "length_ang": 2.209, "bond_order": 0.23, "charge": -0.86, "hydrogen_bonds_accepted": 0}, {"atoms": "Si2–C1", "group": "CH₃", "length_ang": 1.844, "bond_order": 0.84, "charge": -0.9, "angle_from_the_leaving_atom": 84}, {"atoms": "Si2–O3", "group": "O(Si)", "length_ang": 1.638, "bond_order": 0.72, "charge": -0.99, "hydrogen_bonds_accepted": 0, "angle_from_the_leaving_atom": 80}, {"atoms": "Si2–O5", "group": "O(Si)", "length_ang": 1.657, "bond_order": 0.7, "charge": -0.99, "hydrogen_bonds_accepted": 1, "angle_from_the_leaving_atom": 85}, {"atoms": "Si2–F9", "group": "F", "length_ang": 1.7, "bond_order": 0.51, "charge": -0.59, "hydrogen_bonds_accepted": 1, "angle_from_the_leaving_atom": 176}]}, {"point": "the products' complex", "molecules": "Si₃CH₉O₂F + SiH₄O + H₃O⁺ + 3 H₂O", "free_energy_at_25_C_kJ_per_mol": {"ωB97M-V": 21.7, "PBE0-D3(BJ)": 24.2, "r²SCAN-D4": 26.5, "LC-ωPBE-D3(BJ)": 26.8, "CCSD(T)": 21.6, "ωB97M-V in C-PCM": 25.6}, "energy_without_thermal_terms_by_ωB97M-V_kJ_per_mol": -51.9, "centre": "Si2", "centre's_charge": 1.88, "centre's_neighbours": [{"atoms": "Si2–O7", "group": "OH(Si), which leaves", "length_ang": 4.108, "bond_order": 0, "charge": -0.88, "hydrogen_bonds_accepted": 1}, {"atoms": "Si2–C1", "group": "CH₃", "length_ang": 1.825, "bond_order": 0.84, "charge": -0.93}, {"atoms": "Si2–O3", "group": "O(Si)", "length_ang": 1.636, "bond_order": 0.73, "charge": -1.0, "hydrogen_bonds_accepted": 1}, {"atoms": "Si2–O5", "group": "O(Si)", "length_ang": 1.631, "bond_order": 0.74, "charge": -1.0, "hydrogen_bonds_accepted": 1}, {"atoms": "Si2–F9", "group": "F", "length_ang": 1.621, "bond_order": 0.63, "charge": -0.58, "hydrogen_bonds_accepted": 0}]}], "barrier": {"at_25_C_kJ_per_mol": {"ωB97M-V": 85.3, "PBE0-D3(BJ)": 90.3, "r²SCAN-D4": 83.5, "LC-ωPBE-D3(BJ)": 89.2, "CCSD(T)": 95.8, "ωB97M-V in C-PCM": 100.0}, "range_over_the_methods_kJ_per_mol": 16.5, "that_range_as_percent_of_ωB97M-V's_barrier": 19, "by_ωB97M-V_it_runs": "from the separate reactants to saddle 1", "its_parts_by_ωB97M-V_kJ_per_mol": {"energy_in_a_vacuum": -9.3, "the_continuum": 14.2, "zero_point_energy": 16.1, "thermal_enthalpy": -4.6, "minus_T_times_entropy": 68.9}, "the_same_rise_by_the_structures'_B3LYP-D4_kJ_per_mol": 93.0}, "rates": [{"celsius": 25, "barrier_by_ωB97M-V_kJ_per_mol": 85.3, "log10_of_the_rate_per_second_with_1_mol_per_L_of_etchant_with_its_parts_together": {"ωB97M-V": -2.2, "PBE0-D3(BJ)": -3.0, "r²SCAN-D4": -1.8, "LC-ωPBE-D3(BJ)": -2.8, "CCSD(T)": -4.0, "ωB97M-V in C-PCM": -4.7}}, {"celsius": 80, "barrier_by_ωB97M-V_kJ_per_mol": 97.5, "log10_of_the_rate_per_second_with_1_mol_per_L_of_etchant_with_its_parts_together": {"ωB97M-V": -1.5, "PBE0-D3(BJ)": -2.3, "r²SCAN-D4": -1.3, "LC-ωPBE-D3(BJ)": -2.1, "CCSD(T)": -3.1, "ωB97M-V in C-PCM": -3.7}}], "another_path": {"mechanism": "associative: the centre takes a new group, and the bond breaks afterwards", "points": ["the reactants' complex", {"point": "saddle 4", "what": "Between the two ends of its descents, Si2–F9 forms, H26 moves from F9 to O10, H28 moves from O13 to O7 and H29 moves from O10 to O11.", "unstable_mode_per_cm": "166i", "that_mode_mostly_changes": ["Si2–F9", "F9–H26"], "free_energy_at_25_C_kJ_per_mol": {"ωB97M-V": 85.4, "PBE0-D3(BJ)": 92.1, "r²SCAN-D4": 85.0, "LC-ωPBE-D3(BJ)": 90.4, "CCSD(T)": 96.0, "ωB97M-V in C-PCM": 99.7}, "energy_without_thermal_terms_by_ωB97M-V_kJ_per_mol": 5.4, "centre": "Si2", "centre's_charge": 1.78, "centre's_neighbours": [{"atoms": "Si2–O7", "group": "O(Si), which leaves", "length_ang": 1.749, "bond_order": 0.55, "charge": -0.97, "hydrogen_bonds_accepted": 1}, {"atoms": "Si2–C1", "group": "CH₃", "length_ang": 1.851, "bond_order": 0.82, "charge": -0.9, "angle_from_the_leaving_atom": 97}, {"atoms": "Si2–O3", "group": "O(Si)", "length_ang": 1.641, "bond_order": 0.73, "charge": -0.99, "hydrogen_bonds_accepted": 0, "angle_from_the_leaving_atom": 95}, {"atoms": "Si2–O5", "group": "O(Si)", "length_ang": 1.667, "bond_order": 0.69, "charge": -0.99, "hydrogen_bonds_accepted": 1, "angle_from_the_leaving_atom": 96}, {"atoms": "Si2–F9", "group": "F", "length_ang": 2.126, "bond_order": 0.23, "charge": -0.6, "hydrogen_bonds_accepted": 1, "angle_from_the_leaving_atom": 176}], "other_changing_bonds": [{"atoms": "O7–H28", "length_ang": 1.479, "bond_order": 0.21}, {"atoms": "F9–H26", "length_ang": 1.309, "bond_order": 0.27}, {"atoms": "O10–H26", "length_ang": 1.082, "bond_order": 0.56}, {"atoms": "O10–H29", "length_ang": 1.039, "bond_order": 0.63}, {"atoms": "O11–H29", "length_ang": 1.503, "bond_order": 0.2}, {"atoms": "O13–H28", "length_ang": 1.05, "bond_order": 0.61}]}, "intermediate 2", "saddle 3", "the products' complex"], "barrier_at_25_C_kJ_per_mol": {"ωB97M-V": 85.4, "PBE0-D3(BJ)": 92.1, "r²SCAN-D4": 85.0, "LC-ωPBE-D3(BJ)": 90.4, "CCSD(T)": 96.0, "ωB97M-V in C-PCM": 99.7}}, "a_third_path": {"mechanism": "associative: the centre takes a new group, and the bond breaks afterwards", "points": ["the reactants' complex", {"point": "saddle 5", "what": "Between the two ends of its descents, Si2–F9 forms, H26 moves from F9 to O10, H29 moves from O10 to O12 and H31 moves from O11 to O5.", "unstable_mode_per_cm": "150i", "that_mode_mostly_changes": ["Si2–F9", "F9–H26"], "free_energy_at_25_C_kJ_per_mol": {"ωB97M-V": 85.9, "PBE0-D3(BJ)": 93.1, "r²SCAN-D4": 85.8, "LC-ωPBE-D3(BJ)": 91.3, "CCSD(T)": 96.2, "ωB97M-V in C-PCM": 99.5}, "energy_without_thermal_terms_by_ωB97M-V_kJ_per_mol": 5.9, "centre": "Si2", "centre's_charge": 1.78, "centre's_neighbours": [{"atoms": "Si2–O7", "group": "O(Si), which leaves", "length_ang": 1.641, "bond_order": 0.73, "charge": -0.99, "hydrogen_bonds_accepted": 0}, {"atoms": "Si2–C1", "group": "CH₃", "length_ang": 1.854, "bond_order": 0.82, "charge": -0.91, "angle_from_the_leaving_atom": 122}, {"atoms": "Si2–O3", "group": "O(Si)", "length_ang": 1.669, "bond_order": 0.68, "charge": -0.99, "hydrogen_bonds_accepted": 1, "angle_from_the_leaving_atom": 116}, {"atoms": "Si2–O5", "group": "O(Si)", "length_ang": 1.747, "bond_order": 0.55, "charge": -0.97, "hydrogen_bonds_accepted": 1, "angle_from_the_leaving_atom": 95}, {"atoms": "Si2–F9", "group": "F", "length_ang": 2.109, "bond_order": 0.23, "charge": -0.59, "hydrogen_bonds_accepted": 1, "angle_from_the_leaving_atom": 84}], "other_changing_bonds": [{"atoms": "O5–H31", "length_ang": 1.479, "bond_order": 0.2}, {"atoms": "F9–H26", "length_ang": 1.319, "bond_order": 0.26}, {"atoms": "O10–H26", "length_ang": 1.077, "bond_order": 0.56}, {"atoms": "O10–H29", "length_ang": 1.038, "bond_order": 0.63}, {"atoms": "O11–H31", "length_ang": 1.049, "bond_order": 0.61}, {"atoms": "O12–H29", "length_ang": 1.508, "bond_order": 0.2}]}, {"point": "intermediate 3", "what": "an adduct", "molecules": "Si₄CH₁₃O₃F + H₃O⁺ + 3 H₂O", "free_energy_at_25_C_kJ_per_mol": {"ωB97M-V": 59.8, "PBE0-D3(BJ)": 68.3, "r²SCAN-D4": 65.0, "LC-ωPBE-D3(BJ)": 66.1, "CCSD(T)": 65.5, "ωB97M-V in C-PCM": 68.0}, "energy_without_thermal_terms_by_ωB97M-V_kJ_per_mol": -18.9, "note": "It's the same molecule as intermediate 2, but for its conformer and any protons away from the centre, with a like group named as the one that leaves. So no saddle need be crossed between them.", "centre": "Si2", "centre's_charge": 1.8, "centre's_neighbours": [{"atoms": "Si2–O7", "group": "O(Si), which leaves", "length_ang": 1.647, "bond_order": 0.71, "charge": -0.99, "hydrogen_bonds_accepted": 0}, {"atoms": "Si2–C1", "group": "CH₃", "length_ang": 1.85, "bond_order": 0.83, "charge": -0.9, "angle_from_the_leaving_atom": 123}, {"atoms": "Si2–O3", "group": "O(Si)", "length_ang": 1.666, "bond_order": 0.68, "charge": -0.99, "hydrogen_bonds_accepted": 1, "angle_from_the_leaving_atom": 116}, {"atoms": "Si2–O5", "group": "OH(Si)", "length_ang": 2.054, "bond_order": 0.3, "charge": -0.85, "hydrogen_bonds_accepted": 0, "angle_from_the_leaving_atom": 82}, {"atoms": "Si2–F9", "group": "F", "length_ang": 1.724, "bond_order": 0.49, "charge": -0.6, "hydrogen_bonds_accepted": 1, "angle_from_the_leaving_atom": 94}]}, "intermediate 2", "saddle 3", "the products' complex"], "barrier_at_25_C_kJ_per_mol": {"ωB97M-V": 85.9, "PBE0-D3(BJ)": 93.1, "r²SCAN-D4": 85.8, "LC-ωPBE-D3(BJ)": 91.3, "CCSD(T)": 96.2, "ωB97M-V in C-PCM": 99.5}}, "net_reaction": {"about": "That bond's reaction with the neutral reagent, between separate molecules in the continuum with no explicit water, each at 1 mol/L but for water, which is pure. Against eight measured equilibria, ωB97M-V's net reactions are 28 kJ/mol (109%) too favourable for the four in which HF replaces a borate's OH, and 6 (47%) off on average for the rest. Against the NBS tables (Wagman et al., J. Phys. Chem. Ref. Data 11, Suppl. 2, 1982), ωB97M-V in SMD hydrates a lone HF 14 kJ/mol (43%) too weakly, and a water 4 kJ/mol (16%) too strongly, which by itself makes the side with HF too high.", "smiles": "C[Si](O[SiH3])(O[SiH3])O[SiH3] + F >> C[Si](F)(O[SiH3])O[SiH3] + O[SiH3]", "free_energy_at_25_C_kJ_per_mol": {"ωB97M-V": -31.0, "PBE0-D3(BJ)": -27.9, "r²SCAN-D4": -33.5, "LC-ωPBE-D3(BJ)": -26.1, "CCSD(T)": -29.7, "ωB97M-V in C-PCM": -27.6}, "energy_without_thermal_terms_by_ωB97M-V_kJ_per_mol": -24.2}, "starts_in_the_search": 9691, "series": ["Si(OSiH₃)₂R–OSiH₃, in which what changes is the group R on the centre", "Si–OSiH₃, with OSiH₃ or CH₃ on the centre, in which what changes is the number of CH₃ groups on the centre", "Si(OSiH₃)₂(CH₃)–OSiH₃ with each etchant"], "structures_ang": {"the separate cluster": ["C -0.436 2.514 -1.015", "Si -0.142 0.832 -0.345", "O -1.552 0.116 0.077", "Si -2.288 -0.923 1.121", "O 0.814 0.897 0.982", "Si 1.932 0.108 1.898", "O 0.594 -0.116 -1.459", "Si 0.783 -1.652 -2.021", "H 0.515 2.979 -1.320", "H -0.908 3.155 -0.255", "H -1.099 2.469 -1.893", "H -1.984 -0.538 2.520", "H -1.806 -2.304 0.877", "H -3.748 -0.852 0.884", "H 2.375 1.025 2.972", "H 1.325 -1.108 2.493", "H 3.090 -0.284 1.059", "H -0.543 -2.267 -2.273", "H 1.557 -1.586 -3.281", "H 1.519 -2.465 -1.022"], "the reactants' complex": ["C 1.815 -0.926 0.497", "Si -0.006 -0.999 0.662", "O -0.560 -2.337 1.396", "Si -0.562 -3.938 1.776", "O -0.718 -0.870 -0.816", "Si -2.270 -1.044 -1.401", "O -0.576 0.264 1.575", "Si -1.506 0.313 2.968", "F 2.459 2.924 0.204", "O -0.880 2.739 -1.845", "O 2.994 1.773 -1.790", "O -0.056 2.685 0.513", "O 0.722 0.700 -2.677", "H 2.127 0.044 0.082", "H 2.175 -1.724 -0.170", "H 2.290 -1.051 1.483", "H -1.253 -4.694 0.705", "H -1.283 -4.104 3.058", "H 0.833 -4.420 1.911", "H -3.191 -0.195 -0.611", "H -2.246 -0.611 -2.814", "H -2.677 -2.464 -1.298", "H -0.802 -0.401 4.056", "H -1.668 1.744 3.300", "H -2.820 -0.315 2.709", "H 0.946 2.783 0.438", "H -0.371 2.015 -2.291", "H 2.172 1.320 -2.137", "H -0.449 2.700 -0.471", "H 2.718 2.385 -0.701", "H 3.640 1.069 -1.615", "H -1.817 2.507 -1.937", "H -0.245 1.791 0.915", "H 0.725 0.333 -3.575", "H 0.340 0.006 -2.100"], "saddle 1": ["C -0.328 1.689 0.951", "Si 0.260 0.622 -0.446", "O 0.995 1.241 -1.782", "Si 2.481 1.730 -2.299", "O 0.511 -1.003 -0.143", "Si 0.315 -2.340 -1.110", "O -1.270 0.380 -1.272", "Si -1.708 0.855 -2.800", "F 2.118 0.856 0.405", "O 0.410 -1.431 2.571", "O 2.416 0.198 2.675", "O -2.263 -0.765 2.586", "O -3.031 -0.700 0.226", "H 0.138 2.684 0.869", "H -1.419 1.813 0.934", "H -0.035 1.271 1.924", "H 2.964 2.904 -1.536", "H 3.470 0.630 -2.217", "H 2.316 2.119 -3.720", "H 0.724 -2.023 -2.497", "H -1.097 -2.788 -1.095", "H 1.177 -3.404 -0.550", "H -1.564 2.319 -2.974", "H -3.138 0.487 -2.946", "H -0.921 0.148 -3.836", "H 2.324 0.512 1.630", "H 0.462 -1.424 1.585", "H -1.301 -0.989 2.656", "H 0.565 -2.350 2.843", "H 1.675 -0.489 2.804", "H 3.268 -0.259 2.795", "H -2.360 0.111 2.993", "H -2.678 -0.722 1.239", "H -2.326 -0.262 -0.390", "H -3.150 -1.619 -0.074"], "intermediate 1": ["C -0.348 1.687 0.904", "Si 0.336 0.595 -0.440", "O 0.944 1.182 -1.865", "Si 2.387 1.668 -2.489", "O 0.559 -1.043 -0.121", "Si 0.283 -2.381 -1.062", "O -1.244 0.274 -1.245", "Si -1.702 0.729 -2.771", "F 2.040 0.868 0.292", "O 0.622 -1.443 2.579", "O 2.500 0.249 2.633", "O -2.093 -0.812 2.660", "O -2.954 -0.700 0.301", "H -0.046 1.319 1.895", "H 0.075 2.699 0.794", "H -1.443 1.763 0.875", "H 2.899 2.875 -1.796", "H 3.397 0.585 -2.413", "H 2.143 1.999 -3.914", "H 0.625 -2.092 -2.474", "H -1.131 -2.814 -0.970", "H 1.156 -3.457 -0.538", "H -1.602 2.195 -2.965", "H -3.127 0.331 -2.899", "H -0.923 0.031 -3.820", "H 1.758 -0.462 2.779", "H 0.625 -1.449 1.588", "H -1.131 -1.025 2.709", "H 0.837 -2.348 2.860", "H 2.355 0.572 1.659", "H 2.333 1.000 3.232", "H -2.190 0.053 3.089", "H -2.570 -0.743 1.280", "H -2.236 -0.289 -0.360", "H -3.134 -1.613 0.012"], "saddle 2": ["C -0.380 1.668 0.926", "Si 0.381 0.592 -0.386", "O 0.984 1.176 -1.812", "Si 2.421 1.677 -2.441", "O 0.543 -1.055 -0.094", "Si 0.305 -2.382 -1.062", "O -1.218 0.290 -1.271", "Si -1.588 0.789 -2.820", "F 2.021 0.845 0.370", "O 0.581 -1.485 2.612", "O 2.429 0.214 2.754", "O -2.179 -0.879 2.595", "O -2.956 -0.629 0.140", "H 0.008 2.693 0.808", "H -1.476 1.706 0.876", "H -0.082 1.324 1.927", "H 2.921 2.883 -1.738", "H 3.438 0.601 -2.363", "H 2.170 2.010 -3.862", "H 0.715 -2.076 -2.452", "H -1.115 -2.803 -1.041", "H 1.146 -3.468 -0.510", "H -1.448 2.255 -2.968", "H -3.013 0.419 -3.013", "H -0.770 0.086 -3.832", "H 1.683 -0.514 2.855", "H 0.591 -1.484 1.622", "H -1.220 -1.076 2.687", "H 0.796 -2.390 2.889", "H 2.323 0.546 1.792", "H 2.224 0.955 3.355", "H -2.315 -0.049 3.078", "H -2.625 -0.724 1.103", "H -2.122 -0.190 -0.548", "H -3.174 -1.524 -0.173"], "intermediate 2": ["C -1.592 -0.476 0.967", "Si -0.354 0.698 0.249", "O -0.710 2.260 -0.139", "Si -0.563 3.775 0.497", "O 1.064 0.087 -0.381", "Si 2.625 0.655 -0.389", "O -1.181 0.340 -1.564", "Si -1.602 1.542 -2.662", "F 0.397 1.144 1.744", "O 1.370 -0.962 3.160", "O 0.614 -3.023 1.966", "O 0.853 -2.659 -0.546", "O -1.257 -2.139 -2.295", "H -1.415 -0.657 2.036", "H -2.603 -0.058 0.843", "H -1.569 -1.438 0.435", "H -1.303 3.873 1.778", "H -1.148 4.711 -0.489", "H 0.862 4.114 0.720", "H 3.316 0.286 0.869", "H 2.619 2.127 -0.545", "H 3.309 0.017 -1.536", "H -2.033 0.813 -3.879", "H -0.435 2.390 -2.981", "H -2.725 2.350 -2.146", "H 1.058 -0.147 2.706", "H 2.339 -0.905 3.163", "H -1.239 -0.633 -1.863", "H 0.931 -2.136 2.454", "H -0.331 -3.155 2.163", "H 0.709 -2.907 0.942", "H 1.026 -1.689 -0.596", "H 1.634 -3.095 -0.923", "H -2.092 -2.568 -2.049", "H -0.575 -2.536 -1.709"], "saddle 3": ["C -1.724 -0.448 0.896", "Si -0.421 0.727 0.332", "O -0.762 2.225 -0.237", "Si -0.656 3.814 0.196", "O 1.022 0.101 -0.189", "Si 2.562 0.706 -0.350", "O -1.136 0.208 -1.692", "Si -1.172 1.328 -2.930", "F 0.152 1.246 1.846", "O 1.257 -0.778 3.341", "O 0.439 -2.887 2.265", "O 0.849 -2.666 -0.237", "O -1.090 -2.363 -2.233", "H -1.673 -0.601 1.984", "H -2.718 -0.048 0.643", "H -1.619 -1.421 0.396", "H -1.550 4.088 1.347", "H -1.084 4.612 -0.974", "H 0.739 4.158 0.557", "H 3.261 0.659 0.955", "H 2.496 2.103 -0.835", "H 3.262 -0.154 -1.329", "H -2.283 2.282 -2.728", "H -1.394 0.570 -4.186", "H 0.116 2.052 -3.018", "H 0.907 0.011 2.875", "H 2.224 -0.713 3.274", "H -1.148 -0.772 -1.924", "H 0.778 -1.988 2.706", "H -0.522 -2.951 2.414", "H 0.597 -2.836 1.241", "H 1.005 -1.697 -0.318", "H 1.673 -3.097 -0.518", "H -1.930 -2.799 -2.023", "H -0.458 -2.669 -1.546"], "the products' complex": ["C -0.192 -0.360 2.564", "Si 0.867 0.778 1.606", "O -0.021 1.843 0.738", "Si 0.118 3.298 -0.070", "O 1.913 -0.023 0.645", "Si 3.375 0.114 -0.143", "O -0.480 -0.818 -1.931", "Si 0.286 0.290 -2.902", "F 1.783 1.682 2.593", "O -2.693 -0.968 -0.610", "O 0.684 -2.530 -0.241", "O -1.878 -3.008 0.700", "O -2.817 1.077 0.929", "H -0.843 -0.934 1.889", "H 0.428 -1.066 3.138", "H -0.827 0.205 3.264", "H -0.280 4.385 0.852", "H -0.799 3.244 -1.227", "H 1.518 3.485 -0.510", "H 4.446 -0.370 0.757", "H 3.611 1.528 -0.509", "H 3.297 -0.734 -1.352", "H 1.112 -0.398 -3.922", "H 1.160 1.183 -2.104", "H -0.788 1.079 -3.541", "H -1.875 -0.820 -1.194", "H -2.773 -0.153 0.011", "H 0.038 -1.482 -1.397", "H 1.296 -3.219 -0.546", "H -2.224 -3.846 0.353", "H 1.223 -1.905 0.278", "H -2.451 -1.796 -0.043", "H -0.929 -2.979 0.435", "H -3.377 1.782 0.566", "H -1.908 1.436 0.923"], "saddle 4": ["C -1.605 -0.335 0.921", "Si -0.401 0.683 -0.049", "O -0.488 2.320 -0.102", "Si -0.246 3.647 0.845", "O 1.070 0.016 -0.458", "Si 2.647 0.476 -0.207", "O -1.141 0.446 -1.616", "Si -1.550 1.622 -2.719", "F 0.596 1.059 1.790", "O 1.114 -0.894 3.070", "O 0.537 -3.029 1.818", "O 0.642 -2.670 -0.960", "O -1.406 -1.971 -2.297", "H -2.614 0.075 0.754", "H -1.606 -1.363 0.526", "H -1.412 -0.372 1.999", "H -0.993 3.539 2.120", "H -0.773 4.801 0.077", "H 1.192 3.870 1.115", "H 3.181 -0.113 1.041", "H 2.760 1.950 -0.172", "H 3.418 -0.057 -1.355", "H -2.064 0.896 -3.906", "H -0.370 2.426 -3.112", "H -2.613 2.508 -2.193", "H 0.886 -0.006 2.494", "H 2.072 -0.911 3.237", "H -1.354 -0.956 -2.037", "H 0.877 -1.748 2.526", "H -0.365 -3.304 2.045", "H 0.549 -2.958 0.835", "H 0.963 -1.741 -0.871", "H 1.341 -3.159 -1.424", "H -2.232 -2.337 -1.932", "H -0.610 -2.411 -1.805"], "saddle 5": ["C 0.721 -0.841 1.481", "Si -0.598 -0.523 0.218", "O -0.311 0.603 -0.980", "Si -0.203 0.512 -2.635", "O -1.624 0.522 1.171", "Si -3.285 0.505 1.255", "O -1.769 -1.625 -0.108", "Si -1.952 -3.119 -0.781", "F 0.575 -1.748 -1.037", "O 2.922 -1.271 -1.115", "O -0.348 2.411 2.250", "O 3.425 1.122 -0.409", "O 1.141 2.648 0.198", "H 1.625 -0.264 1.235", "H 0.387 -0.545 2.485", "H 1.001 -1.904 1.499", "H -1.132 -0.509 -3.166", "H -0.596 1.849 -3.142", "H 1.183 0.230 -3.069", "H -3.774 -0.702 1.959", "H -3.666 1.710 2.030", "H -3.888 0.578 -0.097", "H -1.020 -4.097 -0.173", "H -3.345 -3.536 -0.486", "H -1.766 -3.083 -2.249", "H 1.869 -1.493 -1.072", "H 1.140 3.517 -0.236", "H 3.382 -1.864 -0.496", "H 3.096 -0.297 -0.800", "H 0.139 2.097 3.034", "H -0.915 1.614 1.871", "H 2.656 1.678 -0.142", "H 4.028 1.134 0.352", "H 0.567 2.064 -0.353", "H 0.336 2.627 1.506"], "intermediate 3": ["C 0.830 -0.759 1.569", "Si -0.281 -0.768 0.090", "O -0.174 0.484 -1.003", "Si -0.502 0.619 -2.626", "O -1.547 0.443 1.163", "Si -3.216 0.256 1.187", "O -1.636 -1.698 -0.023", "Si -2.140 -3.103 -0.727", "F 0.662 -1.837 -0.879", "O 3.145 -0.878 -1.433", "O -0.489 2.632 2.064", "O 3.511 1.003 0.175", "O 1.432 2.465 0.044", "H 1.775 -1.282 1.371", "H 1.052 0.271 1.883", "H 0.321 -1.256 2.410", "H -1.770 -0.081 -2.934", "H -0.623 2.064 -2.919", "H 0.598 0.035 -3.428", "H -3.591 -0.963 1.931", "H -3.732 1.450 1.899", "H -3.758 0.227 -0.188", "H -1.382 -4.254 -0.182", "H -3.577 -3.252 -0.403", "H -1.964 -3.041 -2.197", "H 2.279 -1.315 -1.272", "H 1.538 3.239 -0.533", "H 3.815 -1.573 -1.330", "H 3.353 0.188 -0.483", "H -0.123 2.525 2.956", "H -1.148 1.296 1.547", "H 2.686 1.629 0.132", "H 3.564 0.650 1.081", "H 0.801 1.861 -0.414", "H 0.290 2.721 1.470"]}, "run_times": ["search by a learned potential (OrbMol-v2) plus a model of solvation (35 atoms): 1,064 s on 32 vCPUs (AMD EPYC).", "convergence of saddles, with the descents to their ends, by B3LYP-D4 in C-PCM water, in PySCF, 5 runs (35 atoms): 921 to 1,372 s each on 16 vCPUs (AMD EPYC).", "relaxation of the lowest candidates by B3LYP-D4 in C-PCM water, in PySCF, 6 runs (35 atoms): 89 to 1,046 s each on 16 vCPUs (AMD EPYC, Intel Xeon).", "vibrations by B3LYP-D4 in C-PCM water, in PySCF, 10 runs (35 atoms): 865 to 1,761 s each on 32 vCPUs (AMD EPYC, Intel Xeon).", "def2-TZVPD single points in PySCF, in four functionals in SMD water, and in ωB97M-V also in C-PCM and a vacuum, 10 runs (35 atoms): 790 to 1,126 s each on 8 vCPUs (AMD EPYC, Intel Xeon).", "search by a learned potential (OrbMol-v2) plus a model of solvation, 4 runs (15 to 20 atoms): 174 to 392 s each on 16 vCPUs (AMD EPYC, Intel Xeon).", "relaxation of the lowest candidates by B3LYP-D4 in C-PCM water, in PySCF (20 atoms): 205 s on 8 vCPUs (AMD EPYC).", "vibrations by B3LYP-D4 in C-PCM water, in PySCF, 2 runs (16 to 20 atoms): 168 to 328 s each on 16 vCPUs (AMD EPYC).", "relaxation of the lowest candidates by B3LYP-D4 in C-PCM water, in PySCF, 8 runs (2 to 16 atoms): 12 to 230 s each on 4 vCPUs (AMD EPYC, Intel Xeon).", "vibrations by B3LYP-D4 in C-PCM water, in PySCF, 3 runs (2 to 15 atoms): 7 to 311 s each on 4 vCPUs (AMD EPYC).", "search by a learned potential (OrbMol-v2) plus a model of solvation, 2 runs (2 to 6 atoms): 11 to 18 s each on 4 vCPUs (AMD EPYC).", "def2-TZVPD single points in PySCF, in four functionals in SMD water, and in ωB97M-V also in C-PCM and a vacuum, 5 runs (2 to 20 atoms): 11 to 327 s each on 4 vCPUs (AMD EPYC)."]}